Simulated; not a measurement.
{"fragment": "SiH3CH3", "formula": "SiCH6", "face": "CoSi(100)", "about": "Part of a network of reactions for the thermal atomic layer deposition of CoSi on itself. The slab was cut from the crystal at rev-vdW-DF2's lattice (a = 4.419 Å), and is 7.5 Å thick, with its lowest 50% of atoms held and Co and Si outermost. In rev-vdW-DF2 it had the lowest surface energy, by only 1 to 3%, of 29 endings of 6 low-index faces that aren't polar, each in its smallest cell, at chemical potentials midway between those of the film's equilibria with its two neighbouring solids. In rev-vdW-DF2's tests of this slab with Cl, CO and an adatom, a finer k-mesh than the energies' moved an energy of adsorption by up to 0.008 eV (0.5%), a wider cell (where the site was the same) by 0.005 eV (0.3%), and more held layers by 0.01 eV (0.7%), where the percentages are of those energies' mean size. The clean slab has no moment in rev-vdW-DF2, but r²SCAN+rVV10 has a magnetic state that is 20 meV an atom lower, which isn't used.", "method": "Plane-wave PAW DFT. rev-vdW-DF2 made the structures and vibrations, from starts that learned potentials proposed, and r²SCAN+rVV10, optB88-vdW and RPBE are single points on those structures. optB88-vdW is close kin to rev-vdW-DF2, so their agreement shows little, and RPBE has no dispersion, so it binds large fragments too weakly. A star marks what is adsorbed. Each fragment is alone in its cell on a clean face, where a film that grows is crowded and rough. Energies are electronic, with no zero-point energy unless they say so. The slab is Co48Si48, with its lowest 48 atoms held, in a cell of 1.17 nm² by 25 Å, with a dipole correction. Its k-mesh is 2×2 shifted for structures and 3×3 for energies, which are extrapolated from a Gaussian smearing of 0.2 eV. Each energy had a search for lower electronic states. rev-vdW-DF2's also tested for a magnet, and the other methods have spin only where it found one. Free molecules and solids were relaxed in rev-vdW-DF2 too, in cells and meshes of their own, and each method has one cutoff for them and the slab. Atoms count as bonded within 1.22 times the sum of their covalent radii plus 0.1 Å, and hollows of different stacking aren't told apart. Wavenumbers are with the slab held still, so by the reduced mass the stretch of a bond to one of its atoms is too low, by up to about half where that atom is much the lighter.", "search": "The learned potential PET-MAD relaxed 40 starts, which were made by bringing the free molecule down onto the face, and as that could put its centre on the slab, 24 more that were docked. It then tried 16 changes to the lowest. Another learned potential relaxed 96 more starts. DFT relaxed 5 of the proposed structures.", "known_errors": ["Against 9 binding energies of H, O and small molecules on Ru, Rh and Ir, derived from measurements, the mean absolute error was 0.33 eV (29% of the mean size) in rev-vdW-DF2, 0.49 (43%) in r²SCAN+rVV10, 0.33 (29%) in optB88-vdW and 0.29 (25%) in RPBE. In rev-vdW-DF2, all of them were too strong. RPBE's error is mostly that of NH₃ and two alkanes, which it binds too weakly or not at all. In rev-vdW-DF2, 7 differences between them of over 0.2 eV (0.61 on average) were 25% off, and 100% had the right sign. So rev-vdW-DF2 missed our pass mark (0.2 eV and 25%, with differences under 50% off and 85% right in sign). Trends between faces are barely tested. No measured case had a halogen, a precursor or a large ligand, or was on Mo or a compound.", "A random 75 early fragments were searched again, about three times as hard and from another seed. In rev-vdW-DF2 that found a state over 0.1 eV lower (3% of a mean formation energy) in 6 of them, by at most 0.8 eV. The larger ones among them had had about 50 to 65 starts on PET-MAD, where later ones have 112."], "first_starts_that_became_something_else_on_PET-MAD": {"SiH2CH3* + H*": 10}, "adsorption_energy_eV": {"reaction": "SiH3CH3(g) → SiH3CH3*", "rev-vdW-DF2": -1.22, "r²SCAN+rVV10": -1.47, "optB88-vdW": -1.11, "RPBE": -0.52, "range": "0.95 eV, 88% of their mean size (0.36 eV without RPBE)", "signs": "agree"}, "formation_energy_eV": {"reaction": "CH4(g) + SiH4(g) → SiH3CH3* + H2(g)", "rev-vdW-DF2": -0.97, "r²SCAN+rVV10": -1.21, "optB88-vdW": -0.87, "RPBE": -0.2, "range": "1.01 eV, 124% of their mean size (0.34 eV without RPBE)", "signs": "agree"}, "desorption": {"about": "Whole, by detailed balance with an ideal gas, assuming that every collision sticks with no barrier, on 15 sites a nm². It may react sooner. The adsorbate's atoms vibrate harmonically on a rigid slab, with imaginary modes and those under 50 cm⁻¹ raised to that, which understates the entropy of what is loosely bound.", "°C": [200, 300, 400], "rev-vdW-DF2_zero_point_change_on_adsorbing_eV": -0.01, "free_energy_of_adsorption_at_10_Pa_eV": {"rev-vdW-DF2": [-0.02, 0.23, 0.47], "r²SCAN+rVV10": [-0.27, -0.03, 0.22], "optB88-vdW": [0.09, 0.33, 0.58], "RPBE": [0.68, 0.92, 1.17]}, "log10_rate_constant_per_s": {"rev-vdW-DF2": [3.9, 6.0, 7.5], "r²SCAN+rVV10": [1.2, 3.8, 5.6], "optB88-vdW": [5.0, 7.0, 8.3], "RPBE": [11.3, 12.2, 12.7], "range": [10.1, 8.4, 7.1], "range_without_RPBE": [3.8, 3.2, 2.7]}}, "in_rev-vdW-DF2": {"bonded": "Si to 1 Co and 1 Si; H to 1 Si; H to 1 Co", "bonds_to_the_slab_Å": {"Si5–Co(s)": [2.23], "Si5–Si(s)": [2.54], "H6–Si(s)": [1.73], "H8–Co(s)": [1.53]}, "own_bonds_Å": {"C1–H2": 1.1, "C1–H3": 1.1, "C1–H4": 1.1, "C1–Si5": 1.88, "Si5–H6": 1.66, "Si5–H7": 1.5, "Si5–H8": 1.79}, "bader_charge_e": -0.14, "bader_charges_e": {"C1": -0.72, "H2": 0.02, "H3": 0.02, "H4": 0.03, "Si5": 2.16, "H6": -0.69, "H7": -0.64, "H8": -0.32}, "work_function_eV": {"clean": 4.79, "with_it": 4.4}, "d_band_centre_of_the_bonded_atoms_when_clean_eV": -1.05, "largest_move_of_a_slab_atom_Å": 0.16, "wavenumbers_cm-1": "60 93 125 176 218 276 372 499 651 692 712 775 854 912 1177 1230 1375 1393 1398 1788 2121 2929 3003 3027", "poses_and_their_eV_above_it_on_the_structures_mesh": [["Si to 1 Co and 1 Si; H to 1 Si; H to 1 Co", 0.0], ["Si to 1 Co and 1 Si; H to 1 Co; H to 1 Si", 0.02], ["Si to 1 Co; H to 1 Co", 0.12]], "structure_Å": "C1 0.00 0.00 3.16; H2 -0.63 0.30 4.01; H3 0.93 -0.45 3.55; H4 -0.53 -0.77 2.58; Si5 0.44 1.46 2.07; H6 -1.09 2.02 1.73; H7 0.81 2.66 2.89; H8 2.07 1.16 1.42; Si(s) -0.87 2.20 0.02; Co(s) 1.36 1.14 0.07"}, "run_times": ["a search for a fragment's poses with the learned potential PET-MAD (104 atoms): 585 s on 16 vCPUs (AMD EPYC).", "relaxations with a learned potential, and not DFT (104 atoms): 6 s on one shared H100.", "rev-vdW-DF2 relaxation of a slab, 6 runs (96 to 104 atoms): 26 to 255 s each on 16 vCPUs (AMD EPYC).", "rev-vdW-DF2 single point on a slab, with a search for lower electronic states, 3 runs (96 to 104 atoms): 18 to 586 s each on 16 vCPUs (AMD EPYC).", "r²SCAN+rVV10 single point on a slab, with a search for lower electronic states, 2 runs (96 to 104 atoms): 173 to 236 s each on 16 vCPUs (AMD EPYC).", "optB88-vdW single point on a slab, with a search for lower electronic states, 2 runs (96 to 104 atoms): 42 to 73 s each on 16 vCPUs (AMD EPYC).", "RPBE single point on a slab, with a search for lower electronic states, 2 runs (96 to 104 atoms): 36 to 52 s each on 16 vCPUs (AMD EPYC).", "rev-vdW-DF2 force constants of an adsorbate by finite differences in the DFT code, 2 runs (104 atoms): 477 to 478 s each on 16 vCPUs (AMD EPYC)."]}